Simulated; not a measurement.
{"formula": "Cu2CdSnS4", "space_group": "I-42m", "property": "Seebeck coefficient against doping and temperature", "of": {"carriers": "holes"}, "method": {"name": "Boltzmann equation at a constant relaxation time, on r²SCAN's bands with spin–orbit coupling", "program": "The DFT code and BoltzTraP2 26.3.1", "known_error": "In our tests on 18 doped crystals with gaps under 1 eV in r²SCAN, it missed 76 measured coefficients by 24 μV/K in the median, and nine in ten by under 100."}, "notes": ["BoltzTraP2 interpolated the bands from 175 k-points that symmetry leaves distinct, and misses further points near the edges by about 3 meV.", "The undoped values hang on the gap, and the coefficient above all on the assumption that electrons and holes have the same relaxation time. At 300 K they hold only for a perfect crystal, since a real one's defects can outnumber so few carriers.", "Each mass is that of one parabolic band with as many holes and the same conductivity or Seebeck coefficient. Those are of the holes alone, and count the undoped crystal's own among them.", "The values without an axis are for grains of all orientations side by side.", "While one sign of carrier conducts, the coefficient depends on how the relaxation time changes with energy, and not on its length. The second set of values has scattering in proportion to the density of states, which in doped crystals missed measurements by more, nearly always falling short, and sometimes had the wrong sign.", "Doping only moves the Fermi level in the static crystal's bands, which is crude at 10²¹ per cm³. Phonon drag and polarons are left out, and whether the crystal can be so doped or so heated isn't calculated.", "The remaining notes are on the crystal's structure and ground state.", "The ground state's two gaps alone don't show whether spin–orbit coupling has inverted the bands.", "r²SCAN puts Cu's and Ag's filled d levels too high, so such a compound's gap is typically 0.6 to 1.1 eV too narrow, and can close."], "caution": "Some of these results are doubtful; see the notes after them.", "values": {"net_doping_per_cm3": [1e+18, 1e+19, 1e+20, 1e+21], "seebeck_coefficient_microvolt_per_K": {"300 K": [572, 390, 214, 74], "600 K": [-107, 362, 305, 134], "900 K": [-97, 12, 328, 177]}, "seebeck_coefficient_with_scattering_by_density_of_states_microvolt_per_K": {"300 K": [54, 234, 120, 42], "600 K": [-211, -295, 102, 77], "900 K": [-125, -159, -201, 82]}, "seebeck_coefficient_by_axis_microvolt_per_K": {"a": {"300 K": [577, 393, 216, 75], "600 K": [-85, 381, 308, 137], "900 K": [-81, 41, 338, 182]}, "c": {"300 K": [562, 383, 211, 70], "600 K": [-144, 322, 297, 125], "900 K": [-124, -39, 306, 163]}}, "conductivity_over_relaxation_time_1e18_per_ohm_m_s": {"300 K": [0.027, 0.27, 2.7, 26], "600 K": [0.26, 0.31, 2.6, 25], "900 K": [1.2, 0.99, 2.5, 22]}, "conductivity_over_relaxation_time_by_axis_1e18_per_ohm_m_s": {"a": {"300 K": [0.028, 0.28, 2.7, 27], "600 K": [0.24, 0.32, 2.7, 26], "900 K": [1.1, 0.95, 2.6, 24]}, "c": {"300 K": [0.026, 0.26, 2.5, 23], "600 K": [0.3, 0.3, 2.3, 21], "900 K": [1.4, 1.1, 2.2, 19]}}, "undoped_seebeck_coefficient_microvolt_per_K": {"300 K": -361, "600 K": -162, "900 K": -105}, "undoped_seebeck_coefficient_with_scattering_by_density_of_states_microvolt_per_K": {"300 K": -410, "600 K": -186, "900 K": -121}, "undoped_seebeck_coefficient_by_axis_microvolt_per_K": {"a": {"300 K": -346, "600 K": -148, "900 K": -91}, "c": {"300 K": -383, "600 K": -184, "900 K": -129}}, "undoped_conductivity_over_relaxation_time_1e18_per_ohm_m_s": {"300 K": 0.0087, "600 K": 0.32, "900 K": 1.3}, "undoped_conductivity_over_relaxation_time_by_axis_1e18_per_ohm_m_s": {"a": {"300 K": 0.0078, "600 K": 0.3, "900 K": 1.2}, "c": {"300 K": 0.01, "600 K": 0.38, "900 K": 1.4}}, "undoped_carriers_of_each_sign_per_cm3": {"300 K": 2.8e+16, "600 K": 1.4e+18, "900 K": 7.1e+18}, "fermi_level_below_the_valence_band_top_eV": {"300 K": [-0.09, -0.03, 0.04, 0.17], "600 K": [-0.22, -0.14, -0.01, 0.15], "900 K": [-0.3, -0.25, -0.1, 0.12]}, "conductivity_mass_in_electron_masses": {"300 K": [1.0, 1.0, 1.1, 1.1], "600 K": [1.1, 1.1, 1.1, 1.1], "900 K": [1.2, 1.2, 1.2, 1.3]}, "seebeck_mass_in_electron_masses": {"300 K": [2.0, 2.1, 2.3, 2.5], "600 K": [2.5, 2.5, 2.5, 2.6], "900 K": [2.6, 2.6, 2.6, 2.6]}, "highest_power_factor_over_relaxation_time_1e10_W_per_m_K2_s": {"300 K": 16, "600 K": 44, "900 K": 69}, "doping_at_that_power_factor_per_cm3": {"300 K": 4e+20, "600 K": 9e+20, "900 K": 1e+21}, "seebeck_coefficient_at_that_power_factor_microvolt_per_K": {"300 K": 121, "600 K": 138, "900 K": 177}, "gap_of_these_bands_eV": 0.26}, "structure": {"cell": {"a": 5.583, "c": 10.879}, "sites": [["Cu", "4d", 0, 0.5, 0.25], ["Cd", "2a", 0, 0, 0], ["Sn", "2b", 0, 0, 0.5], ["S", "8i", 0.2415, 0.2415, 0.3603]], "relaxed_in": "r²SCAN", "starting_structure": "a calculated one from the Materials Project"}, "ground_state": {"method": "r²SCAN", "program": "dft", "energy_above_hull_meV_per_atom": 6, "magnetic_order": "none"}, "notes_on_the_results": {"notes": ["The undoped crystal's own electrons and holes change the coefficient by 10 μV/K or more up to 10¹⁸ per cm³ at 300 K, up to 10¹⁹ at 600 K and up to 10²⁰ at 900 K, and the second set's often at heavier doping and lower temperature too. Those values, of which some even have their sign reversed, hang on the gap, and on giving electrons and holes the same relaxation time. r²SCAN usually makes a gap too narrow. HSE06 gives these bands a gap of 1.07 eV.", "The bands have a gap of 0.26 eV, against a gap of 0.29 eV without spin–orbit coupling.", "Within 0.3 eV of their top, the valence bands have maxima at Γ (one valley) and at Γ (one valley, shared by 2 bands, 0.05 eV lower).", "The highest power factor is sought among the dopings of 10¹⁷ to 10²¹ per cm³ that give the coefficient the carriers' own sign, and leave the Fermi level within 0.5 eV of the gap. At 900 K it is still rising at one of those limits."]}, "run_times": {"this_property": ["r²SCAN+SOC single point with band energies, 4 runs (8 atoms, 147 k-points): from 20 s (bands at 30 k-points) to 47 s (bands at 75 k-points) on 16 vCPUs (AMD EPYC), summing to 2.1 min.", "BoltzTraP2, band interpolation and Boltzmann transport (8 atoms, 12 bands, 175 irreducible k-points): 9 s on 4 vCPUs (AMD EPYC).", "BoltzTraP2, band interpolation and search for valleys (8 atoms, 12 bands, 175 irreducible k-points): 8 s on 4 vCPUs (AMD EPYC).", "Together these used 35 vCPU-minutes."]}}